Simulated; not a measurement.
{"formula": "Sr2Ni2Ga3", "space_group": "C2/m", "property": "orbital make-up of the electronic states", "method": {"name": "r²SCAN, with Löwdin's projections of the states", "program": "our DFT code", "known_error": "In our tests on 61 crystals, our DFT code and VASP agreed within 0.05 eV on a centre and 1 point on a share nine times in ten, but another choice of orbitals often changes a share by 10 to 60% of itself, and typically moves a centre by 0.1 eV, or by 0.3 for an early metal's d and 0.7 for a metal's p."}, "notes": ["Our DFT code projects the states on free atoms' orbitals, made orthogonal by Löwdin's method, and our own script averages over energy, so counts and shares are approximate.", "A shell's centre is the mean energy of the middle 80% of its filled states, over all its element's atoms, and its marks are the means around their 10% and 90% points. Its count includes its share of the bonds, so a formally empty shell has one too.", "Energies are from the Fermi level, and states are counted down to −12 eV, or −17 for Ga 4s and Ga 4p. A shell may have gaps between its marks, so its centre is a mean and needn't be a level. Weight in a distant band can pull a mark far out, and the centre too.", "Densities of states are of both spins, and are converged to about 5%, except beside narrow peaks and in dips. Those at the Fermi level are averaged over about 0.1 eV, so beside a steep edge they take in its tail.", "The rest of the states lies in shells that aren't named, such as most elements' outer s, or in no orbital, as between the atoms. Most metals' empty p shells aren't projected on, so their neighbours' counts and shares take in part of that weight.", "The empty d shell of Sr is projected on for the shares, and not for the counts.", "The d shell of Sr is wide enough to take in part of the neighbours' states, so its weight at the Fermi level can be too high."], "structure": {"cell": {"a": 11.1, "b": 4.005, "c": 7.492, "beta": 122.23}, "sites": [["Sr", "4i", 0.3649, 0, 0.24], ["Ni", "4i", 0.3809, 0, 0.8022], ["Ga", "2a", 0, 0, 0], ["Ga", "4i", 0.1596, 0, 0.4377]], "relaxed_in": "r²SCAN", "starting_structure": "a calculated one from the Alexandria database"}, "values": {"filled_shells": {"Ni 3d": {"electrons_per_atom": 8.9, "centre_eV": -1.77, "lower_mark_eV": -2.8, "upper_mark_eV": -1.0}, "Ga 4s": {"electrons_per_atom": 1.3, "centre_eV": -6.47, "lower_mark_eV": -9.1, "upper_mark_eV": -2.3}, "Ga 4p": {"electrons_per_atom": 2.6, "centre_eV": -2.74, "lower_mark_eV": -6.7, "upper_mark_eV": -0.5}}, "states_at_the_fermi_level_per_eV_per_atom": 0.43, "mean_states_per_eV_per_atom_in_ranges_from_the_fermi_level": {"−1.5 to 0 eV": 0.83, "−0.3 to 0 eV": 0.54, "0 to 0.3 eV": 0.4, "0 to 1.5 eV": 0.48}, "shares_at_the_fermi_level_percent": {"Ga 4p": 34, "Ni 3d": 30, "Sr 4d": 25, "Ga 4s": 3, "the rest": 9}, "states_at_the_fermi_level_per_eV_per_atom_of_its_element": {"Sr 4d": 0.37, "Ni 3d": 0.46, "Ga 4s": 0.029, "Ga 4p": 0.34}}, "ground_state": {"method": "r²SCAN", "program": "our DFT code", "energy_above_hull_meV_per_atom": 63, "magnetic_order": "none"}, "notes_on_the_results": {"notes": ["Within 1.5 eV of the Fermi level the density of states, per eV and atom and averaged over about 0.1 eV, is highest (2.10) at the lower end of that range. Within 1.5 eV of the Fermi level it is lowest (0.39) at +0.10 eV."]}, "run_times": {"this_property": ["Our DFT code, r²SCAN single point with density of states, 2 runs (7 atoms, 10×10×10 k-mesh, 19×19×19 k-mesh for the density of states): 83 s to 1.8 min each on 16 vCPUs (AMD EPYC).", "Of these, the runs added for the analysis of the shells (methods run: r²SCAN) used 22 vCPU-minutes.", "Of these, the runs added for the analysis of the Fermi level (methods run: r²SCAN) used 29 vCPU-minutes.", "A calculation may also rest on runs that weren't added for it."]}}